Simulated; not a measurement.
{"formula": "Na3NpPu2Se6", "space_group": "C2/m", "property": "Mössbauer parameters", "of": {"nucleus": "237Np"}, "method": {"name": "r²SCAN+rVV10", "program": "dft", "known_error": "In our tests its isomer shifts missed 6 measured ones by 6 mm/s on average, of a range of 92."}, "notes": ["The parameters are for atoms at rest. They are calculated with harder PAW data than usual. Velocities are for the γ ray of 59.54 keV. The coupling is eQVzz, for the ground level's tabulated quadrupole moment Q of +3886 mb (Stone, IAEA, INDC(NDS)-0833, 2021).", "The isomer shift is against NpAl₂, from the density at the nucleus by a straight line that is fitted to the measured shifts of 6 sites. So few sites, of which only one is in a metal, make the known error itself unsure. The one of Np(VI) was missed by 16 mm/s when it was left out of the fit. We haven't compared this nucleus's calculated couplings with measured ones.", "Spin–orbit coupling is left out, which can move the gradients at and beside Np and Pu. In our tests it moved some heavy elements' by next to nothing, and Bi's in Bi₂Se₃ by over half.", "The gradients are those of the magnetic state, whose order, uneven filling of the orbitals or slight distortion can give a site a gradient or an asymmetry that the structure's symmetry forbids.", "The remaining notes are on the crystal's structure and ground state.", "A partly filled 5f shell has several states in r²SCAN, and a calculation can end in one that is up to 0.1 eV per atom above the lowest, with another gap and another ranking of the magnetic orders.", "The ground state's moments on neptunium and plutonium are the spins alone, without the orbital moments that spin–orbit coupling brings. The real moments on neptunium and plutonium, and their order, may be quite different, or they may vanish.", "r²SCAN puts the filled 5f levels of neptunium and plutonium too high and the empty ones too low, so the real gap may be much wider than r²SCAN's.", "r²SCAN+rVV10 can choose the wrong magnetic order, or give one to a crystal that really has none."], "caution": "The crystal's structure or ground state is in some doubt; see the notes after the results.", "structure": {"cell": {"a": 7.296, "b": 12.766, "c": 7.247, "beta": 109.8}, "sites": [["Na", "2a", 0, 0, 0], ["Na", "4g", 0, 0.3327, 0], ["Np", "2d", 0, 0.5, 0.5], ["Pu", "4h", 0, 0.1668, 0.5], ["Se", "4i", 0.2452, 0, 0.7371], ["Se", "8j", 0.2459, 0.3331, 0.7372]], "relaxed_in": "r²SCAN+rVV10", "starting_structure": "a calculated one from the Alexandria database"}, "values": {"sites": {"Np": {"isomer_shift_mm_per_s": 22, "quadrupole_coupling_mm_per_s": null}}}, "ground_state": {"method": "r²SCAN+rVV10", "program": "dft", "energy_above_hull_meV_per_atom": 0, "magnetic_order": "ferromagnetic", "kind_of_order_is_decided_in_this_method": false}, "notes_on_the_results": {"notes": ["At Np the calculation gives a quadrupole coupling eQVzz of −11.77 mm/s, from Vzz = −6.02 along a and η = 0.59, with Vzz in 10²¹ V/m².", "No quadrupole coupling is given as a value, since the f shell may be partly filled, and this calculation can't be relied on for which of its orbitals are filled.", "No hyperfine field is given, since at Np it usually comes mostly from the 5f electrons' orbital moment, which needs spin–orbit coupling.", "The remaining notes are on the crystal's structure and ground state.", "The magnetic order is undecided, since the lowest states are too close to rank with confidence."]}, "run_times": {"this_property": ["r²SCAN+rVV10 single point with electric field gradients (12 atoms, 120 k-points, spin-polarised, 800 eV cutoff): 11 min on 32 vCPUs (Intel Xeon)."]}}